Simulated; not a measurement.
{"formula": "InVSbO6", "space_group": "C2/c", "property": "electronic permittivity and Born charges", "method": {"name": "HSE06 perturbation theory, with the ions held, on the structure from r²SCAN+U (U = 1 eV on V), in its magnetic order", "program": "dft", "known_error": "In our tests of HSE06 on 15 magnetic insulators, beside four in which it gave no value or didn't finish, the electronic permittivity was typically 6% from the measured one, and no crystal's mean error was much over 10%, except in two compounds of Eu, whose values were 20 and 51% too high."}, "notes": ["The indices and the reflectance, at normal incidence, hold well below the gap and above the vibrations, and the polarisability is by Clausius and Mossotti's relation. A single permittivity is a mean over directions, and the single index and the reflectance follow from the mean electronic permittivity. The principal indices are listed lowest first, and the birefringence is their spread.", "Tensors have x along a and y in the plane of a and b, and a Born tensor is that of the atom at its site's listed position, with a row for each direction of the field. An element's sites are numbered in the structure's order.", "The structure's stability wasn't tested in HSE06.", "The values leave out spin–orbit coupling.", "The remaining notes are on the crystal's structure and ground state.", "r²SCAN+U can choose the wrong magnetic order, or give one to a crystal that really has none.", "A U can give moments to a compound with one d electron that really has none, as it does the metal SrVO₃, and VO₂, whose ions really pair.", "With a U, an order of the d orbitals can distort a crystal far more than it really does."], "caution": "Some of these results are doubtful; see the notes after them.", "values": {"electronic_permittivity": 4.59, "refractive_index": 2.14, "principal_refractive_indices": [1.976, 2.206, 2.234], "birefringence": 0.258, "reflectance_below_the_gap": 0.132, "electronic_polarisability_Å3_per_formula_unit": 13.5, "electronic_permittivity_tensor": [[4.97, 0, 0.15], [0, 4.87, 0], [0.15, 0, 3.93]], "born_charges_e": [{"site": "In", "mean": 3.97, "tensor": [[3.85, -0.23, 0.17], [0.28, 3.63, 0], [-0.02, -0.05, 4.43]]}, {"site": "V", "mean": 5.07, "tensor": [[6.15, 0, 0.81], [0, 5.34, 0], [0.56, 0, 3.72]]}, {"site": "Sb", "mean": 4.73, "tensor": [[5.51, 0, -0.28], [0, 5.58, 0], [0.27, 0, 3.12]]}, {"site": "O1", "mean": -2.25, "tensor": [[-2.1, -0.36, 0.65], [-0.34, -2.77, 0.46], [0.71, 0.33, -1.88]]}, {"site": "O2", "mean": -2.18, "tensor": [[-2.3, 0.39, -0.17], [0.42, -2.41, -0.75], [-0.28, -0.74, -1.82]]}, {"site": "O3", "mean": -2.46, "tensor": [[-3.35, 0.37, -0.84], [0.43, -2.09, -0.33], [-0.84, -0.46, -1.93]]}]}, "structure": {"cell": {"a": 5.045, "b": 8.99, "c": 9.161, "beta": 90.78}, "sites": [["In", "4a", 0, 0, 0], ["V", "4e", 0, 0.3369, 0.25], ["Sb", "4e", 0, 0.6628, 0.25], ["O", "8f", 0.144, 0.4945, 0.1349], ["O", "8f", 0.1727, 0.1744, 0.1332], ["O", "8f", 0.1871, 0.1798, 0.6366]], "relaxed_in": "r²SCAN+U (U = 1 eV on V)", "starting_structure": "a calculated one from the Alexandria database"}, "ground_state": {"method": "r²SCAN+U", "program": "dft", "energy_above_hull_meV_per_atom": 52, "magnetic_order": "ferromagnetic", "kind_of_order_is_decided_in_this_method": false}, "notes_on_the_results": {"notes": ["Where the gap without exact exchange is narrow or closed, as it is here, HSE06's electronic permittivity can be far off.", "The remaining notes are on the crystal's structure and ground state.", "The crystal's relaxation began in space group P-31c with 18 atoms in the primitive cell, and didn't keep that symmetry.", "The magnetic order is undecided, since the lowest states are too close to rank with confidence.", "The gap depends on the order: in r²SCAN+U and on the same k-points, another state, with opposed spins and no net moment, has a gap that is 0.10 eV wider."]}, "run_times": {"this_property": ["HSE06 single point (18 atoms, 48 k-points, spin-polarised): 2.2 min on 16 vCPUs (AMD EPYC).", "HSE06 DFPT permittivity and Born charges with their ground state (18 atoms, 48 k-points, further k-points of its own for the field's response, spin-polarised): 11 min on 32 vCPUs (Intel Xeon).", "Together these used 6.3 vCPU-hours."]}}